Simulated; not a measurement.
{"formula": "CuTeF6", "space_group": "P-1", "property": "effective masses", "method": {"name": "r²SCAN without spin–orbit coupling or phonons, as the bare bands' conductivity masses, averaged over each edge's carriers at 300 K", "program": "The DFT code and BoltzTraP2 26.3.1", "known_error": "We have no test on magnets, whose masses depend strongly on the functional."}, "notes": ["A carrier's mass is the harmonic mean over directions.", "The distance to the next band is the least at one k-point, among the states within 0.1 eV of the edge.", "Spin–orbit coupling on its heavy atoms can change the masses markedly.", "The moments are held in their order, which a real crystal may have lost at 300 K. Another order, even of nearly the same energy, can halve or double a heavy mass.", "Values are capped at 50 mₑ. A heavier mass is only rough, and the interpolation's noise can make it far too light.", "The remaining notes are on the crystal's structure and ground state.", "r²SCAN can choose the wrong magnetic order, or give one to a crystal that really has none."], "caution": "Some of these results are doubtful; see the notes after them.", "structure": {"cell": {"a": 5.199, "b": 5.235, "c": 5.59, "alpha": 62.84, "beta": 89.69, "gamma": 62.12}, "sites": [["Cu", "1a", 0, 0, 0], ["Te", "1f", 0.5, 0, 0.5], ["F", "2i", 0.1234, 0.1199, 0.2402], ["F", "2i", 0.2346, 0.1319, 0.7547], ["F", "2i", 0.395, 0.4842, 0.2586]], "relaxed_in": "r²SCAN", "starting_structure": "a calculated one from the Open Quantum Materials Database"}, "values": {"electron_mass_mₑ": 1.3, "electron_masses_by_direction_mₑ": {"at 16° from c": 0.83, "at 16° from a": 0.96, "normal to the ac plane": "over 50"}, "electron_density_of_states_mass_mₑ": 3.4, "effective_density_of_conduction_states_at_300_K_per_cm3": 1.6e+20, "distance_to_the_next_conduction_band_of_its_spin_eV": 3.05, "hole_mass_mₑ": 1.3, "hole_masses_by_direction_mₑ": {"at 8° from the normal to the ac plane": 0.62, "at 6° from [10−1]": 2.1, "at 8° from [101]": 3.4}, "hole_density_of_states_mass_mₑ": 1.7, "effective_density_of_valence_states_at_300_K_per_cm3": 5.5e+19, "distance_to_the_next_valence_band_of_its_spin_eV": 0.45}, "ground_state": {"method": "r²SCAN", "program": "dft", "energy_above_hull_meV_per_atom": 119, "magnetic_order": "antiferromagnetic"}, "notes_on_the_results": {"notes": ["Electrons: 0.83 mₑ at 16° from c, 0.96 at 16° from a and 170 normal to the ac plane, with a harmonic mean of 1.33. Their density-of-states mass, with all bands and valleys, is 3.44 mₑ. At the edge's own wavevector, the next band of its spin lies 3.06 eV higher. Among the states within 0.1 eV of the edge, that vertical distance falls to about 3.05 eV.", "The gap of these bands, 0.26 eV, is well under HSE06's, 2.66, but HSE06 can overstate the gaps of such compounds, so either may be the nearer.", "The magnetic cell is twice as large as the crystal's primitive cell. That folds the bands, so the next band can be the same one, brought from another wavevector.", "The remaining notes are on the crystal's structure and ground state.", "The crystal's relaxation began in space group R-3 with 8 atoms in the primitive cell, and didn't keep that symmetry.", "Without a U, the gap in r²SCAN of a compound with moments on an open d shell can be several times too narrow."]}, "run_times": {"this_property": ["r²SCAN single point with band energies, 5 runs (16 atoms, 168 k-points, spin-polarised): from 21 s (bands at 114 k-points) to 44 s (bands at 320 k-points) on 16 vCPUs (AMD EPYC), summing to 2.5 min.", "BoltzTraP2, band interpolation and Boltzmann transport (16 atoms, 6 bands, 634 irreducible k-points): 8 s on 4 vCPUs (AMD EPYC).", "Together these used 41 vCPU-minutes."]}}